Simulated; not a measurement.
{"title": "CF₃• breaking the Si–Si back bond of (*Si)₂(*SiF)SiF, on Si(100)-(2×1), with one F on each dimer atom", "sort": "a radical's attack on a back bond", "process": "chemical etching, by neutral molecules or atoms in a vacuum, with no ions, light or solvent", "equation": "(*Si)₂(*SiF)SiF + CF₃(g) → (*Si)(*SiF)SiF(CF₃) + *Si•", "notation": "A star marks an atom that is bound to the rest of the solid, a dot a dangling bond, and (g) one molecule or atom in the gas.", "surface": "Si(100)-(2×1), with one F on each dimer atom.", "molecules": ["CF₃, trifluoromethyl radical"], "series": [{"series": "A radical breaks one of a surface atom's bonds (the surface: Si(100)-(2×1), with one F on each dimer atom; the site: 1; the bond: to *Si (a back bond); the atom's end groups: F; the atom's bonds to the solid: 3; the atom that the radical attacks: the reacting one)", "what_changes": "the etchant", "here": "CF₃"}, {"series": "A radical breaks one of a surface atom's bonds (the etchant: CF₃; the surface: Si(100)-(2×1), with one F on each dimer atom; the site: 1; the atom's end groups: F; the atom's bonds to the solid: 3; the atom that the radical attacks: the reacting one; the kind of bond: one to the solid)", "what_changes": "the bond", "here": "to *Si (a back bond)"}, {"series": "A radical breaks one of a surface atom's bonds (the etchant: CF₃; the atom's end groups: F; the atom's bonds to the solid: 3; the atom that the radical attacks: the reacting one; the kind of bond: one to the solid)", "what_changes": "the surface and its site, and where an atom has unlike bonds the one that breaks", "here": "Si(100)-(2×1), with one F on each dimer atom; site 1; (*Si)₂(*SiF)SiF; bond to *Si (a back bond)"}], "method": {"slab": "The slab was cut from the bulk crystal, with 7 atomic layers and an H-capped back. The lowest 2 layers and their H are held. For this record DFT relaxed all but the 32 held atoms of the slab's 80 (Si₅₆H₁₆F₈), in a periodic cell of 10.87 by 10.87 Å at 90° (1.18 nm²) that is 27.5 Å high. The cell's sides and the held atoms' places were set beforehand, with our DFT code, another plane-wave PAW code.", "dft": "Plane-wave PAW DFT in VASP 6.6.1, with a cutoff of 500 eV, a 2×2 mesh of k-points shifted from Γ by 0.5 and 0.5 of a step, Gaussian smearing of 0.01 eV and a dipole correction. Each gas is one molecule in a box, at the same cutoff. The PAW datasets are VASP's C_GW_new, F_GW_new, H_GW and Si, whose projectors are applied in real space on slabs. Structures were converged on r²SCAN+rVV10's own forces, to 0.03 eV/Å unless a doubt says otherwise, by our optimiser, in which a learned potential only chooses the next point. Each energy is then a single point from a fresh start, with its total moment held at a whole number. Where a closed shell on a slab had orbitals that polarise easily, or a narrow gap, a start with opposed moments was tried too, and a triplet if that won, if the gap was narrow or, in r²SCAN+rVV10, if one atom had filled and empty levels close together. A molecule with a small gap was tried at other total moments. Other methods began from r²SCAN+rVV10's moments, and on a slab kept an open shell's total. The lowest state is given, and that search can miss a lower one. The values in HSE06-D3(BJ), rev-vdW-DF2 and RPBE are such single points on r²SCAN+rVV10's structures, and not those methods' own minima or saddles. RPBE has no dispersion term, so can put a state that dispersion binds, as it does a large adsorbed molecule, far too high. Short launches in RPBE start each run, seed its spins, and print the charges of r²SCAN+rVV10's orbitals, which they then hold still. Their energies and forces, of which VASP can warn, aren't used. HSE06's exact exchange is on VASP's coarser grid (PRECFOCK = Fast), which by an estimate puts about 1% of such cases off by 0.02 to 0.05 eV, or over 10% of a small value.", "search": "Paths were searched with the potential PET-MAD (PET-MAD-S 1.6, learned from r²SCAN without spin), with D3(BJ) added. From 2 choices of reacting atoms it relaxed 80 poses with the bonds half made, tried to climb from 4 of them to saddles, and drove the bonds from 26 other starts, and found 26 paths, repeats included. The lowest paths, if any, were then tried in DFT. Each saddle has a negative curvature in DFT, and was followed down on both sides. A lower path, or another reaction altogether, may exist. Any barrier between the gas and the path's start wasn't searched for in DFT. Beside those counts, a second search from 25 new starts, with another learned potential, offered DFT no further path. Paths that begin after some other reaction were refused. The lowest product was also sought by a second search, from new starts. Products with no other broken bond were also sought from every side of the bond. The searches for paths gave DFT none of this step. In a further try DFT led the etchant to the bond along 5 open lines, which PET-MAD had helped to choose. On a line, one of the etchant's atoms was held near points 0.2 Å apart while the rest relaxed roughly, and was then let go. Saddles were sought freely from the humps of any line that ended as asked. Of 5 starts, 2 gave the step's new bonds with no other change, and 3 took the etchant to another atom or bond. The path that is given came from that try.", "clusters": "A value “on a cluster” is the slab's in HSE06-D3(BJ), plus the named method's less HSE06-D3(BJ)'s on CH15F4Si9, which is cut from each structure around the reacting atoms, with H on its 15 cut bonds. A gas is its own cluster. Those runs are PySCF's, all-electron and scalar-relativistic (X2C), with density fitting and no counterpoise correction. The functionals are in x2c-TZVPPall with added diffuse functions, and the VV10 and rVV10 terms are evaluated on densities that were converged without them. Whatever the cluster leaves out, such as most of a molecule's binding by dispersion, stays the hybrid's. As a test of the cut, the change from r²SCAN+rVV10 to HSE06-D3(BJ) in the barrier differs by 0.01 eV between cluster and slab, or 3% of that value. In six steps of deposition, ωB97M-V's values on a cluster lay a mean 0.07 eV (6%) from its values on the whole slab in our DFT code, mostly binding more, and 0.19 eV (25%) for one adsorption.", "zero_point_terms": "They are harmonic, from the vibrations of 12 atoms at and around the reacting bonds, with all the others held. DFT's are from central differences of 0.03 Å, which soften the turning of an X–H, so that a free H₂'s or HF's reads up to about 200i cm⁻¹. "}, "known_errors": ["For five abstractions of H from silanes and germane by H or Br atoms in the gas, whose measured activation energies are 0.03 to 0.22 eV, r²SCAN+rVV10 and HSE06-D3(BJ) gave no barrier, and CCSD(T) on r²SCAN+rVV10's paths was 67% too low, so all missed our mark. The highest step of one atom's removal didn't predict the measured activation energies of eight whole etches of Si and SiO₂, and missed our mark. Three of those, all by halogens or their atoms, had a stage for which no path to a stable product was found, and the other five were off by 0.8 eV on average (about 80%). These checks, and any counts of repeated searches, are from calculations in our DFT code, another code. The quickest 26 of 28 steps that were searched afresh in both codes had the same sort of outcome, though in one a search found only a part of the path. Their r²SCAN+rVV10 barriers and other energies differed by a mean 0.018 eV (under 2%), and by at most 0.05 eV but for two reaction energies (0.13 and 0.28 eV), whose searches probably found different products. The other 2 weren't compared.", "In a random 44 steps with a whole barrier, a harder search from another seed moved that by a mean 0.04 eV (3%), and lowered no highest saddle by over 0.05 eV, but in two it found only a barrier 0.3 or 0.5 eV (5 or 48%) higher. Of eight with a partial or stray path, it lowered one by 1.05 eV (75% of those barriers' mean). Of 11 with no barrier, it gave a saddle in one. ", "Energies are electronic ones, extrapolated to no smearing, with no zero-point, thermal or entropy terms and no spin–orbit coupling. They hold for this slab and coverage, and the slab's size wasn't varied for this case.", "A radical's barrier depends on the side from which it comes, and even a harder search can miss the best side. "], "doubts": ["Semilocal DFT spreads an unpaired electron too widely, which usually lowers a radical's barriers, and can remove them."], "reacting_bonds": {"mechanism_searched": "The radical binds to the reacting Si atom, and the bond parts. An attack on the bond's other atom is another step.", "site_and_mechanism": "directly", "bonds_to_form": ["Si49–C81"], "bonds_to_break": ["Si49–Si41"]}, "outcome": "One saddle was found on the path. A free etchant may well be drawn to another atom first.", "values": [{"quantity": "barrier", "definition": "The energy of the saddle less that of the path's start.", "eV": {"r²SCAN+rVV10": 0.49, "HSE06-D3(BJ)": 0.6, "rev-vdW-DF2": 0.38, "RPBE": 0.71, "ωB97M-V on a cluster": 0.6}, "agreement": "The slab's 3 methods with dispersion span 0.22 eV, or 45% of r²SCAN+rVV10's value.", "zero_point_term_to_add_eV": {"r²SCAN+rVV10": -0.01}}, {"quantity": "saddle's energy from the gas", "definition": "The energy of the saddle less that of the reactants apart. It's negative where the saddle lies below the gas's level.", "eV": {"r²SCAN+rVV10": 0.19, "HSE06-D3(BJ)": 0.44, "rev-vdW-DF2": 0.18, "RPBE": 0.96, "ωB97M-V on a cluster": 0.41}, "agreement": "The slab's 3 methods with dispersion agree on the sign, and span 0.26 eV, or 137% of r²SCAN+rVV10's value. RPBE, without dispersion, has the same sign as r²SCAN+rVV10.", "zero_point_term_to_add_eV": {"r²SCAN+rVV10": 0.01}}, {"quantity": "reverse barrier", "definition": "The energy of the saddle less that of the path's end.", "eV": {"r²SCAN+rVV10": 0.84, "HSE06-D3(BJ)": 0.89, "rev-vdW-DF2": 0.88, "RPBE": 0.9, "ωB97M-V on a cluster": 1.02}, "agreement": "The slab's 3 methods with dispersion span 0.05 eV, or 6% of r²SCAN+rVV10's value.", "zero_point_term_to_add_eV": {"r²SCAN+rVV10": -0.02}}, {"quantity": "largest rise", "definition": "Each method's own largest rise from one state to a later one, between the reactants and the products, among the states that it calculated. In r²SCAN+rVV10 it's from the path's start to the saddle.", "eV": {"r²SCAN+rVV10": 0.49, "HSE06-D3(BJ)": 0.6, "rev-vdW-DF2": 0.38, "RPBE": 0.96, "ωB97M-V on a cluster": 0.6}, "agreement": "The slab's 3 methods with dispersion span 0.22 eV, or 45% of r²SCAN+rVV10's value.", "zero_point_term_to_add_eV": {"r²SCAN+rVV10": -0.01}}, {"quantity": "adsorption energy", "definition": "The energy of the path's start less that of the reactants apart. It's negative where the gas binds, before it reacts. Only places near the reacting sites were searched.", "eV": {"r²SCAN+rVV10": -0.3, "HSE06-D3(BJ)": -0.16, "rev-vdW-DF2": -0.2, "RPBE": 0.24, "ωB97M-V on a cluster": -0.19}, "agreement": "The slab's 3 methods with dispersion agree on the sign, and span 0.14 eV, or 47% of r²SCAN+rVV10's value. RPBE, without dispersion, has the opposite sign to r²SCAN+rVV10.", "zero_point_term_to_add_eV": {"r²SCAN+rVV10": 0.02}}, {"quantity": "reaction energy", "definition": "The energy of the path's end less that of the reactants apart. It's negative where the step releases energy. The product is the minimum in which this path ends, and may not be the lowest.", "eV": {"r²SCAN+rVV10": -0.64, "HSE06-D3(BJ)": -0.45, "rev-vdW-DF2": -0.7, "RPBE": 0.06, "ωB97M-V on a cluster": -0.61}, "agreement": "The slab's 3 methods with dispersion agree on the sign, and span 0.25 eV, or 39% of r²SCAN+rVV10's value. RPBE, without dispersion, has the opposite sign to r²SCAN+rVV10.", "zero_point_term_to_add_eV": {"r²SCAN+rVV10": 0.03}}], "rate_constants": {"about": "log₁₀ of rates in s⁻¹ over one saddle at one site, by harmonic transition-state theory. Each takes its method's energies, and r²SCAN+rVV10's quantum vibrations of the atoms that the zero-point terms cover, with those under 50 cm⁻¹ raised to that. The spread is that of the methods with dispersion. It isn't the whole error, since tunnelling, other paths, anharmonic motion and the other atoms' entropy are left out. None is given where a barrier is too low for the theory, or from a molecule that the method binds by under 3kT. They haven't been checked against measurements, and aren't rates of growth or etching.", "tables": [{"of": "From the gas over the saddle. It's for a free site and an ideal gas at 1 Torr, and holds while adsorbed molecules mostly desorb again. None is given where they would mostly fill the site.", "rates": [{"celsius": 25, "log10_per_second": {"r²SCAN+rVV10": -2.7, "HSE06-D3(BJ)": -6.9, "rev-vdW-DF2": -2.5, "RPBE": -15.6, "ωB97M-V on a cluster": -6.4}, "spread_in_decades": 4.4}, {"celsius": 250, "log10_per_second": {"r²SCAN+rVV10": -0.9, "HSE06-D3(BJ)": -3.3, "rev-vdW-DF2": -0.8, "RPBE": -8.3, "ωB97M-V on a cluster": -3.0}, "spread_in_decades": 2.5}, {"celsius": 600, "log10_per_second": {"r²SCAN+rVV10": 0.2, "HSE06-D3(BJ)": -1.2, "rev-vdW-DF2": 0.3, "RPBE": -4.2, "ωB97M-V on a cluster": -1.0}, "spread_in_decades": 1.5}]}, {"of": "From the path's start over the saddle. The molecule can desorb instead, so this doesn't rank gases by how readily they react.", "rates": [{"celsius": 25, "log10_per_second": {"r²SCAN+rVV10": 3.6, "HSE06-D3(BJ)": 1.7, "rev-vdW-DF2": 5.5, "RPBE": null, "ωB97M-V on a cluster": 1.7}, "spread_in_decades": 3.8}, {"celsius": 250, "log10_per_second": {"r²SCAN+rVV10": 7.1, "HSE06-D3(BJ)": 6.0, "rev-vdW-DF2": 8.1, "RPBE": null, "ωB97M-V on a cluster": 6.0}, "spread_in_decades": 2.1}, {"celsius": 600, "log10_per_second": {"r²SCAN+rVV10": 8.9, "HSE06-D3(BJ)": null, "rev-vdW-DF2": null, "RPBE": null, "ωB97M-V on a cluster": null}}]}, {"of": "Backwards from the path's end over the saddle.", "rates": [{"celsius": 25, "log10_per_second": {"r²SCAN+rVV10": -1.2, "HSE06-D3(BJ)": -2.2, "rev-vdW-DF2": -2.1, "RPBE": -2.3, "ωB97M-V on a cluster": -4.4}, "spread_in_decades": 3.2}, {"celsius": 250, "log10_per_second": {"r²SCAN+rVV10": 4.8, "HSE06-D3(BJ)": 4.3, "rev-vdW-DF2": 4.3, "RPBE": 4.2, "ωB97M-V on a cluster": 3.0}, "spread_in_decades": 1.8}, {"celsius": 600, "log10_per_second": {"r²SCAN+rVV10": 8.0, "HSE06-D3(BJ)": 7.7, "rev-vdW-DF2": 7.7, "RPBE": 7.7, "ωB97M-V on a cluster": 6.9}, "spread_in_decades": 1.1}]}]}, "notes": ["A separate search over sites and conformers found no product of this equation alone that lies more than 0.05 eV below this path's."], "states": {"about": "All of these are r²SCAN+rVV10's, unless a key names another method. An atom's number is its place in the cell, and a bonded neighbour is any atom within about 1.3 times the sum of the covalent radii, which at a saddle can be a mere contact. Energies count from the surface before the step, with any arriving gas far away. An imaginary wavenumber is from DFT's curvature along a direction that the optimiser's model gave, so its size is roughly a lower limit. An atom's moment is that within its Voronoi cell. A slab's gap and edges are those of the whole thin slab at its k-points, surface states and underside included, so they aren't the material's own. Those points omit Γ, so they can overstate even the slab's gap, and serve only to compare states. Where a molecule has no bound empty level, its LUMO is a state of its box. The dipole is the whole cell's, and is positive where its positive end is on top. Bader's charges are left out where their basins were doubtful, and on a slab with covalent bonds between like atoms, where their signs can mislead. Hirshfeld's are on another scale, and are usually several times smaller. ", "in_order": [{"state": "the surface before the step", "is": "a minimum", "lengths_Å": {"Si49–Si41": 2.35}, "bonded_neighbours_Å": {"Si41": "Si50 2.35, Si49 2.35, Si37 2.36, Si34 2.37", "Si49": "F73 1.60, Si41 2.35, Si48 2.35, Si52 2.42"}, "hirshfeld_charges_e": {"Si41": -0.01, "Si49": 0.19}, "gap_eV": {"r²SCAN+rVV10": 1.43, "HSE06-D3(BJ)": 1.88}, "band_edges_from_the_vacuum_eV": {"r²SCAN+rVV10": {"highest_filled": -6.77, "lowest_empty": -5.34}, "HSE06-D3(BJ)": {"highest_filled": -7.13, "lowest_empty": -5.25}}, "dipole_e_Å": -1.02}, {"state": "the arriving gas", "is": "a molecule of CF₃", "bonded_neighbours_Å": {"C81": "F82 1.32, F83 1.32, F84 1.32"}, "hirshfeld_charges_e": {"C81": 0.25}, "moments_muB": {"molecule": 1.0, "C81": 0.73}, "homo_lumo_gap_eV": {"r²SCAN+rVV10": 3.85, "HSE06-D3(BJ)": 4.78}}, {"state": "the path's start", "is": "a minimum", "energy_eV": -0.3, "lengths_Å": {"Si49–C81": 4.04, "Si49–Si41": 2.35}, "bonded_neighbours_Å": {"Si41": "Si49 2.35, Si50 2.35, Si37 2.36, Si34 2.37", "Si49": "F73 1.61, Si48 2.35, Si41 2.35, Si52 2.42", "C81": "F82 1.31, F84 1.31, F83 1.34"}, "hirshfeld_charges_e": {"Si41": -0.02, "Si49": 0.19, "C81": 0.26}, "moments_muB": {"cell": 1.0, "C81": 0.72}, "gap_eV": {"r²SCAN+rVV10": 1.43, "HSE06-D3(BJ)": 1.89}, "dipole_e_Å": -0.96}, {"state": "the saddle", "is": "a saddle", "energy_eV": 0.19, "lengths_Å": {"Si49–C81": 2.59, "Si49–Si41": 2.44}, "angles_deg": {"Si41–Si49–C81": 77}, "bonded_neighbours_Å": {"Si41": "Si50 2.35, Si37 2.37, Si34 2.39, Si49 2.44", "Si49": "F73 1.63, Si48 2.36, Si52 2.41, Si41 2.44", "C81": "F82 1.31, F84 1.32, F83 1.34"}, "hirshfeld_charges_e": {"Si41": -0.01, "Si49": 0.15, "C81": 0.24}, "moments_muB": {"cell": 1.0, "C81": 0.5, "Si41": 0.12}, "gap_eV": {"r²SCAN+rVV10": 1.02, "HSE06-D3(BJ)": 1.5}, "dipole_e_Å": -0.98}, {"state": "the path's end", "is": "a minimum", "energy_eV": -0.64, "lengths_Å": {"Si49–C81": 1.96, "Si49–Si41": 3.07}, "bonded_neighbours_Å": {"Si41": "Si37 2.32, Si50 2.35, Si34 2.36", "Si49": "F73 1.64, C81 1.96, Si48 2.37, Si52 2.41", "C81": "F82 1.34, F84 1.34, F83 1.37, Si49 1.96"}, "hirshfeld_charges_e": {"Si41": 0.02, "Si49": 0.19, "C81": 0.18}, "moments_muB": {"cell": 1.0, "Si41": 0.47}, "gap_eV": {"r²SCAN+rVV10": 0.51, "HSE06-D3(BJ)": 0.86}, "dipole_e_Å": -1.11}]}, "structures": {"about": "Positions in Å of the reacting groups and the atoms that hold them, with the vacuum along +z. The minima and saddles are r²SCAN+rVV10's. The slab is periodic in its plane, so two bonded atoms may be printed a cell apart.", "the path's start": "Si34 2.72 8.15 12.47; Si37 5.43 5.44 12.25; Si41 4.14 6.74 13.74; Si48 1.41 4.02 13.71; Si49 3.22 4.92 14.92; Si50 5.96 7.64 14.92; Si52 4.94 3.21 14.91; F73 2.83 5.26 16.44; C81 3.01 7.89 17.64; F82 3.48 8.96 18.25; F83 2.73 8.15 16.36; F84 1.96 7.40 18.26", "the saddle": "Si34 2.72 8.13 12.51; Si37 5.42 5.43 12.27; Si41 4.14 6.71 13.81; Si48 1.44 4.03 13.72; Si49 3.23 4.80 15.04; Si50 5.97 7.66 14.93; Si52 5.02 3.19 14.86; F73 2.88 4.34 16.55; C81 2.59 6.83 16.51; F82 3.37 6.74 17.56; F83 2.60 8.09 16.05; F84 1.35 6.47 16.80", "the path's end": "Si34 2.71 8.16 12.47; Si37 5.43 5.42 12.23; Si41 4.17 6.74 13.66; Si48 1.42 4.02 13.74; Si49 3.05 4.47 15.40; Si50 5.93 7.64 14.93; Si52 5.05 3.20 14.95; F73 2.63 3.33 16.51; C81 2.70 5.99 16.58; F82 3.68 6.16 17.48; F83 2.53 7.20 15.96; F84 1.56 5.75 17.25"}, "run_times": ["search for the step's paths with the learned potential PET-MAD and D3(BJ), 2 runs (84 atoms): 688 to 1,055 s each on 16 vCPUs (Intel Xeon).", "starts for a second search with the learned potential PET-MAD and D3(BJ), 2 runs (84 atoms): 175 to 179 s each on 8 vCPUs (AMD EPYC).", "searches for saddles and their ends with a learned potential, and not DFT, 2 runs (84 atoms): 20 to 34 s each on one shared H100.", "search for the lowest product with the learned potential PET-MAD and D3(BJ) (84 atoms): 193 s on 16 vCPUs (Intel Xeon).", "single points on a second search's paths with the learned potential PET-MAD and D3(BJ) (84 atoms): 47 s on 4 vCPUs (AMD EPYC).", "single points of a molecule or a capped cluster in HSE06-D3(BJ), ωB97M-V, r²SCAN+rVV10, in a triple-zeta basis, in PySCF, 6 runs (4 to 21 atoms): 56 to 465 s each on 8 vCPUs (AMD EPYC, Intel Xeon).", "CCSD(T) of a molecule or a capped cluster in a triple-zeta basis, with MP2 in a quadruple-zeta one, in PySCF, 2 runs (4 to 17 atoms): 70 to 98 s each on 8 vCPUs (AMD EPYC, Intel Xeon).", "CCSD(T) of a molecule or a capped cluster in a triple-zeta basis, with MP2 in a quadruple-zeta one, in PySCF, 4 runs (21 atoms): 2,782 to 3,982 s each on 32 vCPUs (AMD EPYC, Intel Xeon).", "search for open lines to the bond with the learned potential PET-MAD and D3(BJ) (84 atoms): 737 s on 16 vCPUs (Intel Xeon).", "first guesses at the step's saddles with the learned potential PET-MAD and D3(BJ) (84 atoms): 198 s on 16 vCPUs (AMD EPYC).", "relaxations with a learned potential, and not DFT (84 atoms): 35 s on one shared H100.", "checks of the proposed structures with the learned potential PET-MAD and D3(BJ) (84 atoms): 21 s on 8 vCPUs (Intel Xeon).", "search for an intact product with the learned potential PET-MAD and D3(BJ) (84 atoms): 452 s on 16 vCPUs (AMD EPYC).", "single points of a molecule or a capped cluster in HSE06-D3(BJ), ωB97M-V, r²SCAN+rVV10, in a triple-zeta basis, in PySCF, 4 runs (25 to 29 atoms): 133 to 1,164 s each on 16 vCPUs (AMD EPYC)."]}